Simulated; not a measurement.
{"material": "amorphous Ge₆₂Nb₂₆Hf₁₂ oxide", "family": "optical oxide films and glasses", "design": {"base": "Ge", "second": "Nb", "second_percent": 26, "third": "Hf", "third_percent": 12, "fourth": null, "fourth_percent": 0}, "nominal_atomic_percent": {"Ge": 19.81, "Hf": 3.83, "Nb": 8.31, "O": 68.05}, "method": "One cell of this glass, which learned potentials quenched from the melt and DFT then relaxed. One cell's values scatter about the glass's. Springs kept the hot anions from pairing. So fast a quench leaves more disorder than a real glass has, and the composition may really crystallise or unmix. VASP then calculated the cells in r²SCAN+rVV10 at one k-point, without spin. A cell counts as relaxed if no force is over 0.15 eV/Å. A learned potential proposes how the ions follow a strain or a field, and directions in which it slides are pinned. That can leave one cell's modulus a fifth too high. The moduli are Voigt's averages, an upper bound. Neighbours are counted within 1.32 times the cation's usual distance to its three nearest anions, and their means are over the cations. The mean bond length averages each kind of bond's median. The formation energy is from the elements' crystals and molecules, whose runs had their own cutoff and k-meshes, with no correction. The electrons' responses are plain r²SCAN's. The spectrum is of independent electrons on a finer mesh, with the empty bands raised by HSE06's shift. Tauc's line is fitted where α is 30,000 to 200,000 per cm, and no gap is given where it ends well below the cells' lowest transitions. The index is at 633 nm, from ε∞ in a finite field, with that spectrum's dispersion.", "check_against_measurements": {"summary": "Against measurements on dense films and bulk glasses of oxides and oxynitrides, this method's mean error, and its root-mean-square error in a change, were: density 1% low and 5% (45 cases); Young's modulus 18% low and 21% (29 cases); index 1% high and 3% (34 cases); dielectric constant κ 3% low and 37% (76 cases); Tauc gap 13% low and 23% (31 cases, and 1 with no value). Over amorphous materials of all sorts, they were 1% high and 2% for 50 bond lengths, and 1% high and 13% for 53 coordination numbers. No formation energy or thermal conductivity was compared.", "properties": {"density": {"bar": "met", "least_change_taken_as_resolved": "12%"}, "Young's modulus": {"bar": "missed, with an error in a change of 21% (23% among films), against a bar of 11% and 64% for predicting no change", "least_change_taken_as_resolved": "26%"}, "refractive index": {"bar": "missed, with an error in a change of 4.1% among films, against a bar of 3.5% and 19% for predicting no change", "least_change_taken_as_resolved": "7%"}, "dielectric constant κ": {"bar": "missed, with an error in a change of 37% (45% among films), against a bar of 15% and 90% for predicting no change", "least_change_taken_as_resolved": "57%"}, "Tauc gap": {"bar": "missed, with an error in a change of 23%, against a bar of 9% and 39% for predicting no change", "least_change_taken_as_resolved": "26%"}, "mean bond length": {"bar": "missed, with an error in a change of 2.7% among films, against a bar of 2% and 22% for predicting no change", "least_change_taken_as_resolved": "4%"}, "mean coordination number": {"bar": "missed, with an error in a change of 13% (15% among films), against a bar of 10% and 69% for predicting no change", "least_change_taken_as_resolved": "17%"}}}, "atoms_in_the_cell": {"Ge": 19, "Hf": 4, "Nb": 8, "O": 66}, "density_g_per_cm3": 4.725, "youngs_modulus_gpa": 82.743, "mean_coordination": 4.677, "mean_bond_length_angstrom": 1.864, "formation_energy_ev_per_atom": -2.291, "static_dielectric_constant": 11.909, "refractive_index": 1.888, "tauc_gap_ev": 4.615, "bulk_modulus_gpa": 66.707, "shear_modulus_gpa": 31.99, "electronic_dielectric_constant": 3.446, "hse06_gap_between_levels_at_gamma_ev": 4.391, "failures": [], "structure_from_the_learned_potential": {"cubic_cell_side_angstrom": 11.119, "positions_angstrom": {"Ge": [[2.298, 3.416, 6.126], [3.287, 6.924, 10.231], [1.319, 0.534, 5.25], [1.97, 10.762, 0.79], [0.203, 6.106, 10.158], [6.665, 1.127, 0.734], [7.049, 10.305, 4.695], [6.89, 9.056, 1.945], [3.318, 6.425, 2.234], [7.424, 5.49, 9.245], [7.02, 10.443, 7.798], [3.522, 2.334, 1.09], [10.652, 3.464, 0.926], [1.856, 3.909, 3.01], [4.503, 0.879, 8.78], [4.662, 4.072, 9.97], [5.269, 9.322, 10.257], [9.339, 1.338, 4.296], [10.581, 7.734, 4.236]], "Hf": [[9.683, 10.096, 1.777], [9.008, 4.89, 3.96], [3.618, 9.703, 3.609], [8.049, 7.315, 6.723]], "Nb": [[8.689, 8.408, 10.142], [7.492, 4.238, 1.016], [1.401, 10.618, 8.632], [4.607, 5.841, 7.237], [9.26, 1.217, 9.545], [2.069, 8.401, 6.458], [5.946, 6.228, 3.826], [10.365, 4.268, 7.542]], "O": [[9.562, 0.669, 2.739], [10.071, 7.224, 10.618], [5.595, 8.847, 0.752], [2.216, 1.353, 0.501], [2.85, 0.68, 8.275], [3.715, 5.493, 9.259], [5.451, 10.477, 4.036], [7.93, 9.434, 3.445], [9.95, 4.732, 5.858], [9.439, 7.931, 5.529], [4.886, 6.063, 5.345], [7.564, 6.018, 5.009], [4.625, 5.358, 2.815], [3.27, 10.093, 1.685], [3.224, 2.852, 2.738], [5.964, 7.91, 3.098], [4.753, 10.99, 10.203], [9.376, 4.366, 1.746], [9.485, 2.779, 8.422], [4.85, 2.496, 9.212], [5.577, 0.275, 7.528], [7.271, 5.243, 2.669], [0.316, 10.503, 1.076], [10.386, 6.189, 3.485], [0.938, 3.491, 7.256], [3.743, 4.111, 6.811], [3.982, 6.738, 0.665], [10.015, 2.122, 11.106], [3.377, 3.707, 0.025], [2.008, 10.853, 3.894], [0.315, 4.538, 10.905], [2.513, 1.749, 5.691], [7.261, 6.978, 10.145], [2.079, 10.09, 10.266], [10.654, 8.987, 3.091], [5.848, 4.434, 0.153], [8.453, 0.227, 8.072], [7.093, 9.401, 6.318], [7.411, 2.508, 1.575], [8.306, 4.475, 10.404], [6.763, 9.441, 9.274], [10.857, 1.29, 5.204], [7.277, 10.813, 1.475], [1.593, 7.097, 10.449], [11.009, 0.466, 9.032], [5.031, 1.474, 1.17], [7.446, 1.31, 10.29], [6.106, 6.962, 7.386], [1.745, 4.296, 4.704], [1.216, 10.432, 6.529], [5.919, 4.732, 8.664], [9.232, 10.186, 10.592], [0.972, 7.691, 5.18], [1.883, 5.448, 2.178], [8.475, 5.581, 7.835], [8.87, 8.32, 8.293], [3.085, 6.912, 7.173], [3.466, 9.228, 5.663], [11.116, 5.753, 8.458], [4.14, 8.253, 9.462], [0.496, 3.034, 2.323], [7.983, 0.577, 5.161], [8.831, 2.977, 4.202], [1.347, 8.749, 8.202], [8.332, 8.437, 1.144], [3.181, 7.78, 3.277]]}}, "structure_relaxed_by_dft": {"cubic_cell_side_angstrom": 11.102, "positions_angstrom": {"Ge": [[2.296, 3.405, 6.129], [3.264, 6.931, 10.205], [1.316, 0.528, 5.236], [1.959, 10.749, 0.784], [0.191, 6.08, 10.16], [6.645, 1.125, 0.721], [7.049, 10.294, 4.688], [6.872, 9.044, 1.959], [3.311, 6.414, 2.217], [7.416, 5.474, 9.231], [7.018, 10.422, 7.788], [3.508, 2.336, 1.093], [10.629, 3.436, 0.937], [1.847, 3.907, 3.02], [4.496, 0.879, 8.767], [4.645, 4.076, 9.959], [5.256, 9.308, 10.25], [9.326, 1.351, 4.287], [10.575, 7.739, 4.218]], "Hf": [[9.646, 10.093, 1.76], [9.0, 4.899, 3.949], [3.619, 9.691, 3.598], [8.049, 7.299, 6.704]], "Nb": [[8.665, 8.393, 10.132], [7.48, 4.237, 1.022], [1.402, 10.591, 8.612], [4.605, 5.822, 7.227], [9.252, 1.212, 9.524], [2.073, 8.392, 6.443], [5.934, 6.204, 3.817], [10.341, 4.265, 7.525]], "O": [[9.547, 0.686, 2.727], [10.043, 7.203, 10.614], [5.58, 8.833, 0.762], [2.2, 1.361, 0.49], [2.851, 0.669, 8.24], [3.698, 5.497, 9.242], [5.457, 10.462, 4.009], [7.933, 9.419, 3.445], [9.946, 4.754, 5.838], [9.452, 7.943, 5.528], [4.889, 5.994, 5.337], [7.569, 6.031, 4.995], [4.616, 5.341, 2.79], [3.268, 10.085, 1.675], [3.21, 2.839, 2.75], [5.947, 7.899, 3.106], [4.756, 10.984, 10.201], [9.363, 4.368, 1.745], [9.471, 2.779, 8.413], [4.842, 2.489, 9.223], [5.579, 0.281, 7.514], [7.258, 5.234, 2.677], [0.301, 10.494, 1.054], [10.377, 6.195, 3.462], [0.927, 3.476, 7.248], [3.741, 4.084, 6.836], [3.984, 6.74, 0.65], [9.99, 2.09, 0.005], [3.362, 3.721, 0.038], [1.999, 10.832, 3.873], [0.312, 4.498, 10.88], [2.516, 1.744, 5.67], [7.233, 6.964, 10.131], [2.085, 10.065, 10.248], [10.637, 8.992, 3.069], [5.841, 4.417, 0.158], [8.464, 0.212, 8.048], [7.082, 9.376, 6.305], [7.415, 2.497, 1.562], [8.31, 4.472, 10.392], [6.758, 9.425, 9.269], [10.836, 1.293, 5.205], [7.264, 10.798, 1.477], [1.573, 7.084, 10.466], [10.995, 0.46, 9.026], [5.02, 1.479, 1.193], [7.424, 1.296, 10.254], [6.106, 6.948, 7.363], [1.76, 4.312, 4.715], [1.199, 10.404, 6.515], [5.903, 4.72, 8.648], [9.207, 10.173, 10.582], [0.997, 7.695, 5.14], [1.87, 5.438, 2.162], [8.466, 5.563, 7.815], [8.856, 8.307, 8.286], [3.092, 6.902, 7.148], [3.468, 9.237, 5.653], [11.09, 5.742, 8.455], [4.135, 8.247, 9.425], [0.475, 3.024, 2.356], [7.971, 0.587, 5.164], [8.804, 2.985, 4.196], [1.359, 8.716, 8.195], [8.308, 8.412, 1.144], [3.184, 7.767, 3.268]]}}, "run_times": ["melt and quench on the learned potential PET-MAD-S 1.6 (with VASP's single points, to correct its pressure), 6 runs (97 to 100 atoms): 9,484 to 16,472 s each on 4 vCPUs (AMD EPYC).", "r²SCAN+rVV10 relaxation in VASP, 6 runs (97 to 100 atoms): 429 to 3,405 s each on 16 vCPUs (AMD EPYC, Intel Xeon).", "r²SCAN response to a field in VASP, 4 runs (97 to 100 atoms): 1,697 to 5,860 s each on 16 vCPUs (AMD EPYC, Intel Xeon).", "r²SCAN response to a field in VASP (again, by damped steps, as the Born charges had missed their sum rule), 2 runs (97 to 100 atoms): 2,999 to 5,361 s each on 16 vCPUs (AMD EPYC, Intel Xeon).", "r²SCAN+rVV10 force constants in VASP, 4 runs (97 to 100 atoms): 1,325 to 2,080 s each on 16 vCPUs (AMD EPYC, Intel Xeon).", "r²SCAN+rVV10 elastic constants in VASP, 5 runs (97 to 100 atoms): 2,374 to 3,619 s each on 16 vCPUs (AMD EPYC, Intel Xeon).", "HSE06 levels in VASP, 4 runs (97 to 100 atoms): 285 to 504 s each on 16 vCPUs (AMD EPYC, Intel Xeon).", "r²SCAN optical spectrum in VASP, 4 runs (97 to 100 atoms): 633 to 1,777 s each on 16 vCPUs (AMD EPYC).", "r²SCAN+rVV10 elastic constants in VASP, with no result: 2,130 s on 16 vCPUs (AMD EPYC)."]}